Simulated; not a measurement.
{"step": "Mo(C2H5)Cp2Cl* + H* → MoCp2Cl* + C2H6*", "abbreviations": {"Cp": "cyclopentadienyl, C5H5"}, "face": "Mo(110)", "about": "Part of a network of reactions for the thermal atomic layer deposition of Mo on itself. The slab was cut from the crystal at rev-vdW-DF2's lattice (a = 3.149 Å), and is 6.7 Å thick, with its lowest 50% of atoms held. In rev-vdW-DF2's tests of this slab with Cl, CO and an adatom, a finer k-mesh than the energies' moved an energy of adsorption by up to 0.03 eV (1.5%), a wider cell (where the site was the same) by 0.02 eV (0.8%), and more held layers by 0.02 eV (0.9%), where the percentages are of those energies' mean size. ", "method": "Plane-wave PAW DFT in our DFT code. rev-vdW-DF2 made the structures and vibrations, from starts that learned potentials proposed, and r²SCAN+rVV10, optB88-vdW and RPBE are single points on those structures. optB88-vdW is close kin to rev-vdW-DF2, so their agreement shows little, and RPBE has no dispersion, so it binds large fragments too weakly. A star marks what is adsorbed. Each fragment is alone in its cell on a clean face, where a film that grows is crowded and rough. Energies are electronic, with no zero-point energy unless they say so. The slab is Mo100, with its lowest 50 atoms held, in a cell of 1.75 nm² by 25 Å, with a dipole correction. Its k-mesh is 2×2 shifted for structures and 3×3 for energies, which are extrapolated from a Gaussian smearing of 0.2 eV. Each energy had a search for lower electronic states. rev-vdW-DF2's also tested for a magnet, and the other methods have spin only where it found one. Reactants and products are each at their lowest found, and apart, from runs that aren't among those timed here.", "search": "The learned potential PET-MAD began 36 scans and 80 guesses with the bonds half made, and refined the lowest.", "known_errors": ["Against 9 binding energies of H, O and small molecules on Ru, Rh and Ir, derived from measurements, the mean absolute error was 0.33 eV (29% of the mean size) in rev-vdW-DF2, 0.49 (43%) in r²SCAN+rVV10, 0.33 (29%) in optB88-vdW and 0.29 (25%) in RPBE. In rev-vdW-DF2, all of them were too strong. RPBE's error is mostly that of NH₃ and two alkanes, which it binds too weakly or not at all. In rev-vdW-DF2, 7 differences between them of over 0.2 eV (0.61 on average) were 25% off, and 100% had the right sign. So rev-vdW-DF2 missed our pass mark (0.2 eV and 25%, with differences under 50% off and 85% right in sign). Trends between faces are barely tested. No measured case had a halogen, a precursor or a large ligand, or was on Mo or a compound.", "In all 26 whole reactions that were checked against tabulated enthalpies (of metal halides, carbonyls and RuO₄), all four methods put the way from the gaseous precursor to the film too far uphill, by a mean 1.6 to 1.9 eV a molecule (47% to 57% of the mean size). Their spread doesn't show this error, and how it's shared among the steps is unknown.", "A random 162 steps were searched again on PET-MAD alone, about three times as hard and from another seed. In rev-vdW-DF2 its top was over 0.1 eV lower (about 14% of a typical barrier) in 24, and that much higher in 11. Only 10 of the lower ones were converged saddles that lead to the products, and those were at most 0.5 eV lower.", "As a test of the program alone, VASP made r²SCAN+rVV10 single points on the same structures for 1099 steps of smaller fragments without spin. Its barriers differed from our DFT code's by a mean 0.004 eV (0.6% of their mean size), and by at most 0.03."], "outcome": "Its barrier is unknown, which doesn't show that the step is slow. The search with the potential found no path from these reactants to these products.", "reaction_energy_eV": {"rev-vdW-DF2": 0.15, "r²SCAN+rVV10": 0.25, "optB88-vdW": 0.08, "RPBE": -0.36, "range": "0.61 eV, 290% of their mean size (0.17 eV without RPBE)", "signs": "differ, but only by RPBE's"}, "notes": ["Whatever has over nine atoms other than H is in a wider cell than the rest. Each energy is taken against its own cell's clean slab."], "doubts": ["Some of these results are doubtful; see the notes after them."], "notes_on_the_results": {"doubts": ["Mo(C2H5)Cp2Cl* has a ring that lies on the slab, and holds its Mo by only one carbon, so it's well on the way to splitting.", "MoCp2Cl* has a ring that lies on the slab, and holds its Mo by only one carbon, so it's well on the way to splitting."]}, "run_times": ["a search for a fragment's poses with the learned potential PET-MAD (129 atoms): 1,635 s on 16 vCPUs (AMD EPYC).", "a search for a step's saddles with the learned potential PET-MAD (130 atoms): 2,966 s on 16 vCPUs (AMD EPYC)."]}